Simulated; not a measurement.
{"formula": "Ti3RhPtIn3", "space_group": "P-6", "property": "magnetic moments under pressure", "method": {"name": "r²SCAN, from cells of slightly less and more volume with the shape and atoms relaxed, at 0 K", "program": "dft", "known_error": "In our tests of r²SCAN on three strongly magnetic metals, the net moment's fall with pressure was within 12% of the measured one in two of them, but three times too small in YFe₂, and in 29 crystals whose d ln m/d ln V was 1 or more, another meta-GGA found no magnetic order in half, and typically differed by a factor of two in the rest."}, "notes": ["The values leave out spin–orbit coupling."], "caution": "The crystal's structure or ground state is in some doubt; see the notes after the results.", "structure": {"cell": {"a": 7.365, "c": 3.037}, "sites": [["Ti", "3j", 0.0754, 0.326, 0], ["Rh", "1b", 0, 0, 0.5], ["Pt", "1d", "1/3", "2/3", 0.5], ["In", "3k", 0.4294, 0.3332, 0.5]], "relaxed_in": "r²SCAN", "starting_structure": "a calculated one from the Open Quantum Materials Database"}, "values": {"log_moment_slope_with_log_volume": 2.37, "hydrostatic_bulk_modulus_GPa": 133}, "ground_state": {"method": "r²SCAN", "program": "dft", "energy_above_hull_meV_per_atom": 2, "magnetic_order": "ferrimagnetic", "kind_of_order_is_decided_in_this_method": false}, "notes_on_the_results": {"notes": ["With 2% less and more volume (steps of 0.02 in ln V), and the shape and atoms relaxed, in the same magnetic order, the pressure changes by +2.79 and −2.54 GPa, which is a bulk modulus of 133 GPa. Each 1% of volume changes a by 0.30% and c by 0.40%.", "The integral of the spin density's size, which is 0.16 μB per atom, changes by −4.53% when squeezed and by +4.95% when stretched, so d ln m/d ln V is 2.37. The net moment changes by −0.003 and +0.004 μB per formula unit.", "The remaining notes are on the crystal's structure and ground state.", "DFT often gives a metal weak moments that the real one lacks, so this one's may not be real.", "In its magnetic order, a distortion strains the crystal by up to 0.4% and shifts atoms by up to 0.04 Å, which is averaged out in the structure that is given."]}, "run_times": {"this_property": ["r²SCAN relaxation in a fixed cell, 9 runs (8 atoms, 624 k-points, spin-polarised): from 68 s (3 steps) to 99 s (4 steps) on 16 vCPUs (AMD EPYC), summing to 13 min."]}}